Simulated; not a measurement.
{"formula": "WMoS4", "space_group": "P-3m1", "property": "doping limits", "method": {"name": "r²SCAN+rVV10 supercells of the charged native defects, at one k-point, corrected for their size, and set against HSE06's band edges", "program": "VASP 6.6.1, with our DFT code for the band edges and the permittivity, and pydefect 0.10.1 for the correction", "known_error": "Where two crystals' limits differed by 0.75 eV or more, the one with the lower value had reached the higher measured carrier density in 26 of 26 p-type pairs, mostly against three oxides, and 36 of 47 n-type ones, and in wide gaps the limits can be too hopeful by 0.7 eV or more."}, "notes": ["A limit is the Fermi level at which the first of these native defects costs nothing, and says nothing of whether a dopant dissolves or is shallow."], "caution": "The crystal's structure or ground state is in some doubt; see the notes after the results.", "values": {"host_band_gap_eV": 1.35, "p_type_limit_above_valence_band_eV": -2.72, "n_type_limit_below_conduction_band_eV": null, "growth_for_these_limits": "the best for each doping", "are_only_lower_bounds": true}, "structure": {"cell": {"a": 3.172, "c": 24.925}, "sites": [["W", "2d", "1/3", "2/3", 0.1253], ["Mo", "2d", "1/3", "2/3", 0.6247], ["S", "2d", "1/3", "2/3", 0.3128], ["S", "2d", "1/3", "2/3", 0.4377], ["S", "2d", "1/3", "2/3", 0.8121], ["S", "2d", "1/3", "2/3", 0.9374]], "relaxed_in": "r²SCAN+rVV10", "starting_structure": "a calculated one from the Alexandria database"}, "ground_state": {"method": "r²SCAN+rVV10", "program": "our DFT code", "energy_above_hull_meV_per_atom": 0, "magnetic_order": "none"}, "notes_on_the_results": {"notes": ["The limits are from vacancies of W, Mo and S; interstitial W, Mo and S; the antisites S on W, S on Mo, W on S and Mo on S. Of the sites of S, only three were calculated. Net charges are in brackets, with any spin. With its electrons paired, each is taken at its usual charges, or, if it has none, at growing charges of both signs, up to one that is too great for it, and beyond 4 only as far as its ions' full charges lead. Unpaired electrons are tried where one of those states has a level for them. A listed state needn't be the defect's stable one anywhere in the gap, and at a high charge may include carriers that the host traps beside it. The supercell has 108 atoms, and its images lie 9.5 Å apart. There, at one mean-value k-point, away from Γ, VASP relaxed 115 defect structures with PBEsol, and then, with r²SCAN+rVV10, each defect's best at each charge that it held. A relaxation stops, often at its first step in the second functional, once it is predicted to gain under 4 meV more in the first or 8 meV in the second, and that gain is counted. One that runs out of steps may have up to 50 meV left. The size correction (after Kumagai and Oba) uses a static permittivity of 5.6 to 14.0 by axis.", "Aligned by the mean electrostatic potential, HSE06's valence-band top lies 0.25 eV below r²SCAN+rVV10's, and its conduction-band bottom 0.09 eV above r²SCAN+rVV10's, whose gap is 1.01 eV with the supercell's settings. These values leave out spin–orbit coupling, which narrows the ground state's gap by 0.02 eV. The chemical potentials are bounded by the crystal's competing phases, calculated in our DFT code with r²SCAN+rVV10 at 0 K. Any lower form of its own formula is ignored.", "p-type limit: −2.72 eV, counted from the valence-band top into the gap, and so inside the band. Only with the Fermi level there would interstitial Mo (2+, spin 1) cost nothing. This is in the growth that favours p-type doping most, with chemical potentials, counted from the elements at 0 K, of −2.75 eV for W, −2.97 eV for Mo and 0.00 eV for S, in equilibrium with elemental S, solid MoS₂ from the Materials Project and solid WS₂ from the Materials Project.", "In that growth, with the Fermi level at the valence-band top, the formation energies, in the order in which the donors would pin it, are 5.44 eV for interstitial Mo (2+, spin 1), 6.56 eV for interstitial W (2+, spin 1), 7.24 eV for Mo on S (2+), 8.01 eV for W on S (2+), 6.35 eV for interstitial Mo (+, spin 3/2), 7.52 eV for Mo on S (+, spin 1/2), 7.52 eV for interstitial W (+, spin 1/2) and 8.56 eV for W on S (+, spin 1/2). Interstitial Mo (2+, spin 1) has 6 S at 2.45 to 2.48 Å.", "n-type limit: not settled, since a calculation gave no energy for S on W (2−), which might pin first. The structures that did settle put it at −1.20 eV or more, counted from the conduction-band bottom into the gap. Only with the Fermi level at that value would the S vacancy (2−) cost nothing. This is in the same growth.", "In that growth, with the Fermi level at the conduction-band bottom, the formation energies, in the order in which the acceptors would pin it, are 2.40 eV for the S vacancy (2−), 2.43 eV for the W vacancy (2−, spin 1), 2.49 eV for S on Mo (2−), 2.72 eV for the Mo vacancy (2−), 3.03 eV for interstitial S (2−), 2.71 eV for the S vacancy (−, spin 1/2), 2.89 eV for S on Mo (−, spin 1/2), 2.95 eV for S on W (−, spin 1/2), 3.13 eV for the W vacancy (−, spin 1/2), 3.32 eV for the Mo vacancy (−, spin 3/2), 3.47 eV for interstitial S (−, spin 1/2), 8.93 eV for W on S (2−), 7.81 eV for Mo on S (−, spin 1/2) and 8.63 eV for W on S (−, spin 3/2). Where a defect costs more at a greater charge, by these energies it never takes that charge with the Fermi level in the gap. Around the S vacancy (2−), its 3 nearest Mo (at first 2.40 Å away) move by under 0.05 Å on average.", "The S vacancy (2+), the S vacancy (+), interstitial W (4+), interstitial W (3+), interstitial Mo (4+), interstitial Mo (3+), S on W (2+), S on W (+), S on Mo (2+), S on Mo (+), W on S (4+), W on S (3+), Mo on S (4+) and Mo on S (3+) are left out, since each doesn't hold that charge here, and takes electrons from the valence band or from distant atoms. The W vacancy (4−), the W vacancy (3−), the Mo vacancy (4−), the Mo vacancy (3−), S on W (4−), S on W (3−), S on Mo (4−), S on Mo (3−), W on S (4−), W on S (3−) and Mo on S (2−) are left out, since each doesn't hold that charge here, and gives electrons to the conduction band or to distant atoms. Whether a defect holds a charge was tested only in PBEsol or r²SCAN, so a state that is left out might be held with the Fermi level between r²SCAN's band edge and HSE06's. The p-type limit lies beyond r²SCAN's own band edge, so such a state could pin the Fermi level sooner. W on Mo and Mo on W weren't calculated, being neutral at the ions' usual charges. But such an added ion may take another charge, so a limit may be too hopeful. A hole or an electron in a wide orbital that is made of a band's own states is taken to move with that band's edge from r²SCAN to HSE06. The formation energies above include that change, which is 0.49 eV for W on S (2+), 0.49 eV for W on S (+, spin 1/2), 0.49 eV for Mo on S (2+), 0.25 eV for Mo on S (+, spin 1/2), 0.09 eV for interstitial S (−, spin 1/2), 0.36 eV for W on S (2−) and 0.09 eV for Mo on S (−, spin 1/2). Far inside a band, a charge state that wasn't calculated can form first. So may one that the defect doesn't hold at the band's edge. Such a limit can therefore be too hopeful, by up to about 1 eV.", "The remaining notes are on the crystal's structure and ground state.", "The crystal's relaxation moved far from the starting structure.", "At its size, the gap in r²SCAN+rVV10 is typically 20 to 40% too narrow, by our tests, and can be under half the real one."]}, "run_times": {"this_property": ["Our DFT code, r²SCAN single point, 2 runs (12 atoms): 4 s (49 k-points) and 21 s (225 k-points) on 4 vCPUs.", "Our DFT code, r²SCAN single point with band energies (12 atoms, 144 k-points, bands at 122 k-points): 8 s on 16 vCPUs (AMD EPYC).", "Our DFT code, r²SCAN single point with band energies, 3 runs (12 atoms, 144 k-points): from 6 s (bands at 21 k-points) to 20 s (bands at 17 k-points) on 4 vCPUs, summing to 34 s.", "Our DFT code, HSE06 single point with band energies (12 atoms, 144 k-points, bands at 1 k-point): 1.9 min on 16 vCPUs (AMD EPYC).", "Our DFT code, HSE06 single point (12 atoms, 144 k-points): 61 s on 16 vCPUs (AMD EPYC).", "Our DFT code, r²SCAN DFPT Γ-point phonons, permittivity and Born charges with their ground state (12 atoms, 144 k-points, further k-points of its own for the field's response): 44 s on 16 vCPUs (AMD EPYC).", "pydefect, finite-size charge corrections, 145 runs: 2 to 5 s each on 4 vCPUs, summing to 6.8 min.", "Its runs, timed or not, include those on the perfect crystal, and any on an element, but not those behind its hull of competing phases."]}}